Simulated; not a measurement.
{"formula": "Sc2Pd2Ga", "space_group": "Immm", "property": "relaxed structure and formation energy", "method": {"name": "r²SCAN", "program": "dft", "known_error": "On alloys and other crystals with few anions or none in our tests, it missed measured formation enthalpies by 0.05 eV per atom and volumes by 1.5% on average. Its competing phases and elements may have used any of our builds. Put on one zero, their energies agreed within 0.13 meV per atom in nine of ten, but about one magnetic run in fifty ended in another state."}, "notes": ["A learned potential took the relaxation's first steps, and DFT finished it. No distortion of lower symmetry was looked for, except any that an order of spins or orbitals brings, so the crystal may be unstable against one.", "The hull is built from a list of measured and predicted phases of these elements, in the same method. Most of those were relaxed by a learned potential and then loosely by DFT, which in a few left the potential's cell as it was.", "In our tests the cohesive energies of 22 transition metals missed by 0.4 eV per atom on average, and a compound carries its elements' errors in proportion.", "The states at the Fermi level are averaged over about 0.1 eV.", "The formation energy is relative to hcp Sc (ferromagnetic in r²SCAN, unlike the real metal; the moments lower that metal by about 40 meV per Sc atom), fcc Pd (ferromagnetic in r²SCAN, unlike the real metal; the moments lower that metal by about 10 meV per Pd atom) and α-Ga.", "Our list of phases has no other structure of this formula, so none was compared."], "structure": {"cell": {"a": 4.286, "b": 5.471, "c": 7.712}, "sites": [["Sc", "4i", 0, 0, 0.2997], ["Pd", "4g", 0, 0.2622, 0], ["Ga", "2b", 0, 0.5, 0.5]], "relaxed_in": "r²SCAN", "before_relaxation": {"source": "a calculated one from the Alexandria database", "space_group": "Immm", "cell": {"a": 4.303, "b": 5.513, "c": 7.77}, "sites": [["Sc", "4i", 0, 0, 0.3004], ["Pd", "4g", 0, 0.2623, 0], ["Ga", "2b", 0, 0.5, 0.5]]}}, "values": {"formation_energy_eV_per_atom": -0.843, "energy_above_hull_meV_per_atom": 55, "cohesive_energy_eV_per_atom": 4.66, "band_gap_eV": 0.0, "states_at_fermi_level_per_eV_per_atom": 0.58, "unenhanced_sommerfeld_coefficient_mJ_per_K2_per_mol_of_atoms": 1.37, "density_g_per_cm3": 6.84, "volume_Å3_per_atom": 18.08, "magnetic_order": "none", "dimensions_of_bonding": 3, "is_polar": false, "nearest_neighbours_Å": {"Pd–Ga": 2.58, "Sc–Pd": 2.72}, "neighbours": {"Sc": "6 Pd (2 at 2.72 and 4 at 2.94 Å), 5 Sc (1 at 3.09 and 4 at 3.56 Å) and 4 Ga (2 at 3.14 and 2 at 3.15 Å)", "Pd": "2 Ga at 2.58 Å, 2 Pd at 2.60 and 2.87 Å and 6 Sc (2 at 2.72 and 4 at 2.94 Å)", "Ga": "4 Pd at 2.58 Å and 8 Sc (4 at 3.14 and 4 at 3.15 Å) [distorted icosahedron]"}, "lowest_mixture_of_other_formulas": [{"formula": "ScPdGa", "space_group": "Pnma", "share_of_atoms": 0.6, "formation_energy_eV_per_atom": -0.892, "structure_is_from": "the Materials Project"}, {"formula": "ScPd", "space_group": "Pm-3m", "share_of_atoms": 0.4, "formation_energy_eV_per_atom": -0.908, "structure_is_from": "the Materials Project"}], "energy_above_that_mixture_meV_per_atom": 55}, "notes_on_the_results": {"notes": ["No lower state came from starting with parallel or opposed spins."]}, "run_times": {"relaxation_and_ground_state": ["The learned potential PET-MAD, first guess at the structure, which DFT may not use (5 atoms): 11 s on 4 vCPUs (AMD EPYC).", "r²SCAN single point, 9 runs: from 6 s (5 atoms, 384 k-points, light settings) to 18 s (10 atoms, 192 k-points, spin-polarised, light settings) on 4 vCPUs (AMD EPYC), summing to 1.7 min.", "r²SCAN single point, 2 runs (10 atoms, 192 k-points, spin-polarised, light settings): 10 to 11 s each on 16 vCPUs (AMD EPYC).", "r²SCAN relaxation (5 atoms, 576 k-points, 5 steps): 16 s on 4 vCPUs (AMD EPYC).", "r²SCAN single point with band energies (5 atoms, 576 k-points, bands at 398 k-points): 13 s on 4 vCPUs (AMD EPYC).", "Together these used 15 vCPU-minutes."]}}